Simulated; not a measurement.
{"formula": "Sr0.762Ba0.238TiO3", "space_group": "Pm-3m", "property": "random alloy", "of": {"alloy": "Sr1-xBaxTiO3", "x": 0.238}, "method": {"name": "r²SCAN on a special quasirandom cell of 105 atoms, at 0 K and without the entropy of mixing; the gap is HSE06's without spin–orbit coupling, self-consistent on one k-point, plus what a dense mesh adds in the end members, and with degenerate band edges averaged", "program": "The DFT code, and icet 4.0 for the arrangement", "known_error": "We have no test on such alloys, and in our tests on seven alloys with a gap and no moments, whose interaction parameters were between 0 and 0.25 eV, those lay 0.03 eV from measured or fitted values on average, usually above."}, "notes": ["In our tests two codes' mixing energies differed by up to 1.3 meV per atom, which here would be 0.04 eV in the interaction parameter.", "The distances are means over each shared site's 12 nearest atoms.", "Our list of phases has no other structure of this formula, so none was compared."], "caution": "Some of these results are doubtful; see the notes after them.", "structure": {"cell": {"a": 3.936}, "sites": [[{"Sr": 0.762, "Ba": 0.238}, "1a", 0, 0, 0], ["Ti", "1b", 0.5, 0.5, 0.5], ["O", "3c", 0, 0.5, 0.5]], "relaxed_in": "r²SCAN", "starting_structure": "one between the relaxed SrTiO3 and BaTiO3, both begun in the structure of SrTiO3, which is a measured one from the Crystallography Open Database"}, "values": {"band_gap_eV": null, "end_members_gaps_in_this_structure_eV": {"SrTiO3": 3.34, "BaTiO3": 3.22}, "mixing_energy_meV_per_atom": 1.5, "interaction_parameter_eV_per_shared_site": 0.04, "formation_energy_eV_per_atom": -3.439, "density_g_per_cm3": 5.32, "volume_Å3_per_atom": 12.2, "volume_above_vegards_law_percent": 0.7, "mean_nearest_neighbour_distances_Å": {"Sr–O": 2.78, "Ba–O": 2.81}}, "ground_state": {"method": "r²SCAN", "program": "dft", "energy_above_hull_meV_per_atom": 4}, "notes_on_the_results": {"notes": ["Its gap in HSE06 has no value. Taken as they stand, this cell's levels give 3.61 eV, but that is 0.3 eV above the line between the end members' gaps, which may come from a distortion that they weren't free to make, or from so small a cell's lack of the clusters that would narrow it.", "By a learned potential, BaTiO3 would distort in this structure and gain 8 meV per atom. Its energy and volume leave that out, while the alloy's cell was free to distort, so the mixing energy may be too low, and the departure from Vegard's law may be the distortion's.", "The structure is the supercell's average, in SrTiO3's symmetry, and the atoms lie up to 0.11 Å from its sites. A learned potential took the relaxation's first steps, and DFT finished it.", "The formation energy is relative to bcc Ba, fcc Sr (ferromagnetic in r²SCAN, unlike the real metal; the moments lower it by about 8 meV per atom), ω-Ti (lower in r²SCAN than its usual form) and O₂ molecules."]}, "run_times": {"this_property": ["r²SCAN single point, 6 runs (5 atoms): from 2 s (686 k-points) to 12 s (128 k-points, spin-polarised) on 4 vCPUs (Intel Xeon), summing to 33 s.", "r²SCAN relaxation, 2 runs (5 atoms, 128 k-points, 3 steps): 3 to 11 s each on 4 vCPUs (Intel Xeon).", "r²SCAN relaxation (105 atoms, 2×2×2 k-mesh, 6 steps): 7.9 min on 16 vCPUs (AMD EPYC).", "r²SCAN single point with band energies, 6 runs (5 atoms): from 2 s to 7 s (both of those: 128 k-points, bands at 44 k-points) on 4 vCPUs (Intel Xeon), summing to 20 s.", "r²SCAN single point with band energies (105 atoms, 1 k-point, bands at 2 k-points): 89 s on 16 vCPUs (AMD EPYC).", "The learned potential PET-MAD, first guess at the structure, which DFT may not use (5 atoms): 12 s on 4 vCPUs (AMD EPYC).", "The learned potential PET-MAD, relaxations of the shaken end members, with the choice of their supercell (105 atoms): 7.1 min on 4 vCPUs (AMD EPYC).", "HSE06 single point with band energies, 4 runs (5 atoms, bands at 2 k-points): from 5 s (128 k-points) to 10 s (21 k-points) on 16 vCPUs (Intel Xeon), summing to 29 s.", "icet and the learned potential PET-MAD, search for a special quasirandom structure, and its relaxation to start DFT from (105 atoms): 78 s on 4 vCPUs (Intel Xeon).", "r²SCAN+SOC single point with band energies, 2 runs (5 atoms, 21 k-points, bands at 2 k-points): 7 to 8 s each on 4 vCPUs (Intel Xeon).", "HSE06 single point with unfolded bands (105 atoms, 1 k-point, bands at 2 k-points): 14 min on 16 vCPUs (AMD EPYC).", "Together these used 7.1 vCPU-hours.", "Its runs, timed or not, include those on its pure end members."]}}